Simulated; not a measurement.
{"material": "amorphous Al₅₁B₄₉ oxide", "nominal_atomic_percent": {"Al": 20.4, "B": 19.6, "O": 60.0}, "how_its_cells_were_made": "The learned potential PET-MAD-S 1.6 cooled 6 melts of about 100 atoms (starting temperature 3200 to 3500 K) at 88 to 96 K/ps, with its pressure corrected to DFT's, to 45% of their starting temperature, and then to 300 K in a few ps. VASP, in r²SCAN+rVV10 without spin, then relaxed each glass's atoms and volume at 0 K. Springs kept the hot anions from pairing. So fast a quench leaves more disorder than a real glass has, and the composition may really crystallise or unmix.", "cell": "Number 5 of 6. One cell's values scatter about the glass's.", "atoms_in_the_cell": {"Al": 20, "B": 20, "O": 60}, "structure": {"method": "A learned potential's quench, last relaxed in r²SCAN+rVV10 by our DFT code.", "cubic_cell_side_angstrom": 10.437, "positions_angstrom": {"Al": [[2.08, 8.38, 8.66], [10.22, 4.74, 9.44], [3.77, 0.37, 2.54], [9.59, 1.49, 4.42], [3.53, 4.61, 4.73], [4.76, 1.92, 4.86], [2.72, 8.07, 4.43], [4.25, 6.28, 7.59], [6.99, 1.38, 2.84], [7.45, 2.0, 6.38], [7.77, 3.54, 0.38], [5.71, 2.22, 8.82], [0.28, 4.44, 4.74], [2.2, 8.68, 1.64], [7.15, 7.81, 6.78], [9.91, 10.22, 1.93], [1.54, 5.01, 2.17], [0.16, 7.44, 3.4], [10.23, 2.67, 0.67], [8.43, 0.82, 9.14]], "B": [[7.81, 7.3, 4.02], [2.02, 2.72, 9.25], [1.53, 2.02, 2.09], [9.55, 0.06, 6.78], [0.52, 8.58, 6.15], [7.64, 6.92, 9.57], [5.82, 6.5, 2.57], [6.16, 10.15, 6.07], [8.17, 9.1, 0.01], [1.97, 2.13, 4.88], [1.08, 6.66, 10.26], [6.92, 4.33, 2.76], [3.63, 3.7, 7.51], [8.1, 3.55, 4.62], [6.34, 0.27, 0.19], [2.81, 0.34, 10.04], [4.63, 8.43, 6.02], [3.47, 6.3, 2.94], [9.08, 4.37, 6.91], [6.24, 4.95, 9.39]], "O": [[7.25, 5.65, 10.01], [3.59, 6.44, 4.43], [7.13, 9.6, 6.8], [4.55, 6.87, 2.22], [7.23, 9.94, 9.75], [2.73, 1.76, 2.54], [7.52, 4.6, 3.92], [7.16, 3.1, 2.04], [1.6, 7.95, 0.03], [0.99, 3.3, 1.97], [3.62, 4.83, 6.66], [0.96, 8.33, 7.35], [1.88, 3.59, 4.86], [4.9, 3.59, 4.62], [5.23, 1.07, 3.34], [5.92, 1.08, 6.03], [0.19, 6.43, 9.26], [0.41, 5.61, 3.44], [2.67, 1.74, 9.95], [0.88, 1.41, 4.52], [7.94, 7.79, 0.16], [8.9, 7.57, 3.26], [9.02, 1.16, 6.09], [4.67, 2.85, 7.62], [7.28, 1.77, 8.13], [9.03, 4.25, 8.25], [7.43, 2.23, 4.48], [6.22, 5.25, 2.08], [5.31, 9.4, 5.31], [2.22, 7.12, 2.62], [0.73, 3.1, 9.64], [0.55, 8.92, 2.38], [8.82, 0.65, 3.05], [6.56, 7.26, 3.39], [0.98, 7.94, 4.94], [8.67, 1.98, 0.02], [3.2, 7.11, 8.57], [7.89, 7.22, 5.37], [6.68, 0.26, 1.47], [1.38, 5.56, 0.56], [7.7, 7.23, 8.29], [5.4, 1.0, 10.01], [3.31, 8.46, 6.03], [3.13, 9.32, 3.19], [3.12, 1.56, 5.29], [10.1, 4.95, 6.25], [9.36, 4.27, 0.54], [3.16, 4.89, 2.82], [2.48, 3.52, 8.25], [0.56, 1.17, 1.47], [3.11, 10.17, 0.87], [8.03, 3.73, 6.15], [6.29, 3.61, 9.82], [5.37, 5.4, 8.55], [9.61, 0.1, 8.12], [10.0, 9.55, 5.9], [9.25, 9.79, 0.39], [9.49, 3.27, 4.24], [5.35, 7.45, 6.71], [2.58, 10.03, 8.97]]}}, "density": {"method": "The volume that VASP's r²SCAN+rVV10 gave after the learned potential's quench.", "known_error": "It was 4% from the measured density (root mean square) in 45 oxide glasses and dense films.", "g_per_cm3": 2.51}, "thermal_conductivity": {"method": "Calculated by the harmonic theory of Allen and Feldman, in r²SCAN+rVV10 without spin, by our plane-wave PAW DFT code. That relaxed the cell's atoms again at its volume, to 0.003 eV/Å, and found its force constants by perturbation theory, at 500 eV and Γ. They were interpolated to 4×4×4 wavevectors, with the long-ranged forces of the Born charges. A mode's diffusivity sums its couplings to the others by the heat flux, and we gave that sum's delta function a Gaussian's standard deviation of 1.8 meV, which is four spacings of the lower half of the modes. The modes have Bose–Einstein statistics, and the structure is frozen at every temperature. Anharmonicity, the long free paths of sound waves, any electrons' heat and a film's interfaces are left out.", "known_error": "It usually reads low, and it failed its check on films. For about 55 bulk oxide glasses at room temperature, it gave a median 0.8 of the measured value, and 0.65 to 1.1 for eight in ten. About a quarter of those were measured as diffusivities, which we multiplied by our own heat capacities. For 19 oxide and nitride films the median was 0.8 too, but that range was 0.5 to 1.6, and it predicted the changes between one laboratory's films no better than assuming none. In–Zn and In–Ga–Zn oxides read 0.45 to 0.75, and no oxide of Hf or Zr could be checked. Other temperatures are nearly unchecked, and the cold values can be much lower still, as Si₃N₄'s was at 100 K.", "cautions": ["Some of these results are doubtful; see the notes after them."], "at_300_k_w_per_m_k": 0.902, "along_x_y_and_z_at_300_k_w_per_m_k": [0.927, 0.94, 0.838], "by_temperature_w_per_m_k": {"100 K": 0.414, "150 K": 0.591, "200 K": 0.725, "250 K": 0.825, "300 K": 0.902, "400 K": 1.01, "500 K": 1.07, "600 K": 1.11}, "notes_on_the_results": {"cautions": ["In this cell, some interpolated modes away from Γ are imaginary, and are left out.", "In this cell, halving or doubling the Gaussian changes the value at 100 K by 11%."]}}, "dielectric_response": {"method": "Perturbation theory in r²SCAN+rVV10 by our DFT code, on a shifted 2×2×2 mesh, with the ions' part from the harmonic modes at Γ. One soft mode can dominate that part in a cell.", "known_error": "These weren't themselves checked against measurements. In 356 oxide cells both constants were a median 2% above those of a method in VASP, whose static constant erred by about 25% against measured oxides. That one was 1.6 to 1.8 times too high for five of nine films with much La or Zr, and only 0.4 to 0.6 of the four highest measured constants, those of Nb₂O₅, SrTa₂O₆, LaLuO₃ and a bismuth borate.", "electronic_dielectric_constant": 2.47, "static_dielectric_constant": 6.04, "mean_born_charges_e": {"Al": 2.77, "B": 2.2, "O": -1.66}}, "run_times": ["r²SCAN+rVV10 relaxation, perturbation theory with a field and Allen–Feldman sums in our DFT code (100 atoms): 345 s on 16 vCPUs (AMD EPYC)."]}